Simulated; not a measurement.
{"material": "P2₁3 PtAl(110) on Pm-3m CuAu₃(110)", "family": "joints between two conductors", "design": {"substrate": "CuAu3", "film": "PtAl", "fit": 1}, "method": "One abrupt interface between two stoichiometric slabs in vacuum, at 0 K, with the film strained to the substrate. Indices are on the axes of each space group's standard setting. Each crystal was relaxed beforehand in r²SCAN+rVV10 in VASP. The learned potential PET-MAD ranked its faces and endings, and with D3 chose the arrangement, and but for magnetic metals and some other magnets set the film's thinning and inner displacements and each slab's far face, which DFT holds as they are. r²SCAN+rVV10 in our DFT code (PAW, 480 eV, dipole correction) relaxed up to 6 Å on each side of the interface, and the same atoms of each slab alone, for up to three pairs of endings. The values are those of the pair with the highest work of separation less the cost of its two cuts, which is the potential's less what the bare slabs gain in DFT.", "check_against_measurements": {"summary": "The works were compared with published values for 30 pairs. The 6 pairs of solid elements, whose values rest on estimated surface energies, were 0.27 J/m² off (root mean square), but the 24 of a metal on a carbide, nitride or boride, mostly measured as liquid drops and then raised by 28% (the median by which the solid metals' calculated surface energies exceed their liquids' measured surface tensions), were 1.3 J/m² too high on average, and their differences hardly beat predicting none (1.15 against 1.26 J/m²). The work functions of 41 faces, nearly all of elements, were 0.31 eV off, and 0.11 eV too low on average. Works between other compounds, and the distance, are unchecked. About a fifth of the library was added after this comparison: most of its magnets, ordered alloys and semimetals, every crystal of over 24 atoms, and those with Pr, Nd or a noble gas.", "properties": {"work of separation": {"bar": "missed, with an error in a change of 1.18 J/m², against a bar of 0.45 and 1.44 for predicting no change", "least_change_taken_as_resolved": "1.45 J/m²"}, "contact potential": {"bar": "missed, with an error in a change of 0.41 eV, against a bar of 0.30 and 0.82 for predicting no change", "least_change_taken_as_resolved": "0.45 eV"}}}, "warnings": ["Nothing tests how far the two crystals would react in time, or whether this interface could be grown. Other faces, endings or oxygen contents can give very different values."], "caution": "Some of these results are doubtful; see the notes after them.", "substrate": {"formula": "CuAu3", "space_group": "Pm-3m", "lattice_lengths_A": [3.999, 3.999, 3.999], "face": "(110)", "cells_in_the_ending": 1, "outer_planes_before_relaxing": "Au, CuAu at 1.4 Å, Au₂ at 2.8 Å (the cut goes through a plane of Au₂, and leaves it partly filled, with Au)", "on_the_relaxed_bare_face": "each element's outermost atom lies at a depth of 0.0 Å for Au and 1.2 Å for Cu", "bare_work_function_eV": 4.87}, "film": {"formula": "PtAl", "space_group": "P2_13", "lattice_lengths_A": [4.869, 4.869, 4.869], "face": "(110)", "cells_in_the_ending": 1, "outer_planes_before_relaxing": "Pt, PtAl at 0.7 Å, Al at 1.3 Å, Al at 1.7 Å", "on_the_relaxed_bare_face": "each element's outermost atom lies at a depth of 0.0 Å for Pt and 0.4 Å for Al", "note": "The lattice lengths are the unstrained crystal's, and the bare levels the strained film's.", "bare_work_function_eV": 4.9}, "fit": "2 cells of PtAl(110) on 3 of CuAu₃(110), with [1-10] along [1-11], in 67.8 Å² and 124 atoms; the film is strained by +0.6% and +0.6% in the plane and −0.4% along its normal", "values": {"work_of_separation_J_per_m2": 3.17, "shortest_distance_across_A": 2.48, "contact_potential_eV": 0.03}, "standard_errors": {"work_of_separation_J_per_m2": 0.15, "contact_potential_eV": 0.05, "shortest_distance_across_A": 0.01}, "definitions": {"work_of_separation_J_per_m2": "The energy to part the interface into two relaxed slabs, with the film still strained.", "shortest_distance_across_A": "The shortest distance between an atom of the substrate and one of the film.", "contact_potential_eV": "The film's work function less the substrate's, on the bare faces that join.", "standard_errors": "Rough allowances for tied endings, a field in a slab, charge in r²SCAN's bands or a semimetal's gap on the k-mesh. They aren't statistical, and leave out the method's own error."}, "search": ["the learned potential PET-MAD, with D3's dispersion, relaxed 120 placings of 9 pairs of endings, and has a work of separation of 3.28 J/m² for this one", "CuAu₃ ends, before relaxing and in one cell of its face, in Au, CuAu at 1.4 Å, Au₂ at 2.8 Å (the cut goes through a plane of Au₂, and leaves it partly filled, with Au)", "PtAl ends, before relaxing and in one cell of its face, in Pt, PtAl at 0.7 Å, Al at 1.3 Å, Al at 1.7 Å", "PtAl is chiral, and the search may have laid it in either hand"], "other_endings": ["in the same DFT with CuAu₃ ending in CuAu, Au₂ at 1.4 Å, CuAu at 2.8 Å and PtAl ending in PtAl, Pt at 0.7 Å, Pt at 1.1 Å, PtAl at 1.7 Å, which ranks 0.08 J/m² behind: contact potential +0.14 eV and work of separation 3.07 J/m², with a bare work function of 4.72 eV for CuAu₃, a bare work function of 4.86 eV for PtAl and Pt–Cu nearest across (its joined cell's furthest atom, of Cu, moved 0.79 Å)", "in the same DFT with CuAu₃ ending in CuAu, Au₂ at 1.4 Å, CuAu at 2.8 Å and PtAl ending in Al, PtAl at 0.6 Å, Pt at 1.3 Å, Pt at 1.7 Å, which ranks 0.09 J/m² behind: contact potential +0.01 eV and work of separation 2.87 J/m², with a bare work function of 4.72 eV for CuAu₃, a bare work function of 4.73 eV for PtAl and Al–Au nearest across (its joined cell's furthest atom, of Cu, moved 1.18 Å)", "another pair of endings ties with the first, in this ranking or in the potential's alone, so its values could have come first"], "bonding": "shortest distance across 2.48 Å (Al–Au, the film's atom first); contacts within 1.17 times their covalent radii and 0.7 Å of both atoms' shortest: Al–Au 13.3 per nm² at 2.48–2.99 Å, Pt–Cu 7.4 per nm² at 2.64–2.85 Å, Pt–Au 23.6 per nm² at 2.76–3.14 Å, Al–Cu 1.5 per nm² at 2.81 Å", "structure": {"cell_A": [[3.999, 5.655, 0.0], [-7.998, 5.655, 0.0], [0.0, 0.0, 40.32]], "symbols": "Au Cu Au Au Au Cu Au Au Au Cu Au Au Au Cu Au Au Au Cu Au Au Au Cu Au Au Au Cu Au Au Au Cu Au Au Au Cu Au Au Au Cu Au Au Au Cu Au Au Au Cu Au Au Au Cu Au Au Au Cu Au Au Au Cu Au Au Pt Pt Al Al Al Pt Al Pt Pt Pt Al Al Al Pt Al Pt Pt Pt Al Al Al Pt Al Pt Pt Pt Al Al Al Pt Al Pt Pt Pt Al Al Al Pt Al Pt Pt Pt Al Al Al Pt Al Pt Pt Pt Al Al Al Pt Al Pt Pt Pt Al Al Al Pt Al Pt", "substrate_atoms": 60, "positions_from_the_learned_potential_A": [[-5.99, 4.53, 6.5], [-4.0, 5.65, 7.73], [-4.0, 8.47, 7.6], [-2.0, 6.98, 8.84], [-2.0, 9.78, 9.17], [-4.0, 8.43, 10.46], [-4.0, 5.7, 10.47], [-6.0, 4.24, 11.89], [-2.0, 7.07, 11.89], [-4.0, 5.66, 13.3], [-4.0, 8.48, 13.3], [-1.98, 7.08, 14.75], [-6.0, 4.24, 14.72], [-3.9, 8.55, 16.14], [-4.0, 5.69, 16.09], [-6.03, 4.29, 17.57], [-1.94, 6.94, 17.65], [-4.21, 5.81, 18.91], [-3.23, 8.43, 19.51], [-5.85, 7.65, 20.0], [2.0, 4.53, 6.5], [-7.99, 5.65, 7.73], [0.0, 2.82, 7.6], [-6.0, 6.98, 8.84], [2.0, 4.13, 9.17], [-0.0, 2.77, 10.46], [0.0, 0.05, 10.47], [2.0, 4.24, 11.89], [-6.0, 7.07, 11.89], [0.0, 0.0, 13.3], [0.0, 2.83, 13.3], [-6.0, 7.06, 14.64], [2.0, 4.24, 14.76], [-0.02, 2.83, 16.12], [-0.01, 0.06, 16.1], [2.21, 4.32, 17.73], [-5.9, 7.27, 17.34], [-7.68, 6.03, 18.75], [-0.08, 3.11, 18.85], [2.85, 4.83, 20.41], [-2.0, 4.53, 6.5], [0.0, 5.65, 7.73], [0.0, 8.47, 7.6], [2.0, 6.98, 8.84], [-2.0, 4.13, 9.17], [-0.0, 8.43, 10.46], [0.0, 5.7, 10.47], [-2.0, 4.24, 11.89], [2.0, 7.07, 11.89], [0.0, 5.66, 13.3], [0.0, 8.48, 13.3], [-2.04, 1.45, 14.8], [-1.99, 4.28, 14.63], [-0.11, 8.41, 16.17], [0.03, 5.59, 16.2], [-2.15, 4.11, 17.34], [1.92, 7.06, 17.76], [0.52, 5.81, 19.62], [-0.17, 8.55, 19.1], [-1.93, 5.02, 19.9], [2.86, 4.77, 33.82], [-5.92, 7.77, 33.27], [-3.47, 8.58, 33.4], [-0.37, 2.95, 32.84], [-7.3, 5.82, 32.5], [2.27, 6.72, 31.78], [2.27, 4.03, 31.6], [-4.07, 7.72, 30.98], [0.87, 2.09, 30.62], [-3.95, 10.59, 30.02], [-5.49, 5.8, 30.02], [1.68, 5.81, 29.35], [-5.33, 8.62, 28.91], [0.3, 3.84, 28.28], [0.27, 1.22, 28.28], [-6.1, 4.92, 27.63], [2.9, 4.92, 27.22], [-5.95, 7.74, 26.56], [-3.47, 8.63, 26.57], [-0.34, 2.96, 25.93], [-7.33, 5.78, 25.51], [2.27, 6.67, 24.84], [2.27, 4.05, 24.88], [-4.08, 7.74, 24.23], [0.88, 2.07, 23.83], [-3.96, 10.56, 23.14], [-5.49, 5.78, 23.14], [1.62, 5.85, 22.46], [-5.34, 8.63, 22.24], [0.29, 3.88, 21.53], [0.21, 1.21, 21.47], [-6.05, 4.92, 20.77], [-1.13, 7.6, 33.82], [-1.92, 4.95, 33.27], [0.53, 5.75, 33.4], [-4.37, 5.78, 32.84], [-3.3, 2.99, 32.5], [-1.73, 9.55, 31.78], [-1.73, 6.85, 31.6], [-0.07, 4.9, 30.98], [-3.12, 4.91, 30.62], [0.05, 7.76, 30.02], [-1.5, 2.97, 30.02], [-2.32, 8.64, 29.35], [-1.33, 5.79, 28.91], [-3.7, 6.66, 28.28], [-3.73, 4.05, 28.28], [-2.1, 2.09, 27.63], [-1.1, 7.75, 27.22], [-1.95, 4.91, 26.56], [0.53, 5.8, 26.57], [-4.34, 5.78, 25.92], [-3.33, 2.97, 25.52], [-1.72, 9.49, 24.84], [-1.72, 6.88, 24.86], [-0.1, 4.92, 24.23], [-3.09, 4.92, 23.82], [0.02, 7.78, 23.12], [-1.49, 2.98, 23.13], [-2.34, 8.61, 22.36], [-1.31, 5.9, 22.14], [-3.68, 6.61, 21.53], [-3.8, 3.99, 21.43], [-2.08, 2.09, 20.78]], "relaxed_positions_A": [[-5.99, 4.53, 6.5], [-4.0, 5.65, 7.73], [-4.0, 8.47, 7.6], [-2.0, 6.98, 8.84], [-2.0, 9.78, 9.17], [-4.0, 8.43, 10.46], [-4.0, 5.7, 10.47], [-6.0, 4.24, 11.89], [-2.0, 7.07, 11.89], [-4.0, 5.66, 13.3], [-4.0, 8.48, 13.3], [-1.98, 7.09, 14.75], [-6.0, 4.25, 14.71], [-3.9, 8.55, 16.13], [-4.01, 5.69, 16.09], [-6.05, 4.3, 17.56], [-1.95, 6.94, 17.63], [-4.22, 5.82, 18.91], [-3.25, 8.43, 19.49], [-5.88, 7.66, 19.98], [2.0, 4.53, 6.5], [-7.99, 5.65, 7.73], [0.0, 2.82, 7.6], [-6.0, 6.98, 8.84], [2.0, 4.13, 9.17], [-0.0, 2.77, 10.46], [0.0, 0.05, 10.47], [2.0, 4.24, 11.89], [-6.0, 7.07, 11.89], [0.0, 0.0, 13.3], [0.0, 2.83, 13.3], [-6.01, 7.05, 14.62], [2.0, 4.24, 14.75], [-0.02, 2.85, 16.12], [-0.03, 0.08, 16.1], [2.22, 4.32, 17.72], [-5.9, 7.28, 17.31], [-7.71, 6.07, 18.73], [-0.09, 3.15, 18.83], [2.89, 4.8, 20.39], [-2.0, 4.53, 6.5], [0.0, 5.65, 7.73], [0.0, 8.47, 7.6], [2.0, 6.98, 8.84], [-2.0, 4.13, 9.17], [-0.0, 8.43, 10.46], [0.0, 5.7, 10.47], [-2.0, 4.24, 11.89], [2.0, 7.07, 11.89], [0.0, 5.66, 13.3], [0.0, 8.48, 13.3], [-2.04, 1.46, 14.8], [-1.99, 4.29, 14.61], [-0.12, 8.4, 16.17], [0.03, 5.61, 16.19], [-2.15, 4.11, 17.31], [1.89, 7.05, 17.81], [0.53, 5.8, 19.67], [-0.18, 8.55, 19.07], [-1.94, 5.04, 19.86], [2.88, 4.77, 33.8], [-5.91, 7.78, 33.26], [-3.46, 8.58, 33.39], [-0.36, 2.95, 32.83], [-7.28, 5.82, 32.48], [2.28, 6.73, 31.77], [2.28, 4.03, 31.58], [-4.06, 7.73, 30.97], [0.89, 2.09, 30.6], [-3.94, 10.59, 30.0], [-5.48, 5.8, 30.0], [1.69, 5.81, 29.33], [-5.32, 8.62, 28.9], [0.31, 3.84, 28.27], [0.28, 1.22, 28.26], [-6.09, 4.92, 27.62], [2.91, 4.93, 27.2], [-5.94, 7.74, 26.54], [-3.46, 8.64, 26.55], [-0.34, 2.96, 25.92], [-7.33, 5.78, 25.48], [2.27, 6.67, 24.82], [2.28, 4.04, 24.85], [-4.08, 7.73, 24.22], [0.89, 2.07, 23.81], [-3.96, 10.56, 23.12], [-5.48, 5.77, 23.11], [1.62, 5.85, 22.43], [-5.34, 8.62, 22.22], [0.3, 3.87, 21.53], [0.18, 1.21, 21.42], [-6.06, 4.92, 20.75], [-1.12, 7.6, 33.8], [-1.91, 4.95, 33.26], [0.54, 5.75, 33.39], [-4.36, 5.78, 32.83], [-3.29, 3.0, 32.48], [-1.72, 9.55, 31.77], [-1.72, 6.86, 31.58], [-0.06, 4.9, 30.97], [-3.11, 4.92, 30.6], [0.06, 7.76, 30.0], [-1.48, 2.98, 30.0], [-2.3, 8.64, 29.33], [-1.32, 5.79, 28.9], [-3.69, 6.67, 28.27], [-3.72, 4.05, 28.26], [-2.09, 2.1, 27.62], [-1.09, 7.76, 27.2], [-1.94, 4.91, 26.54], [0.54, 5.81, 26.55], [-4.33, 5.79, 25.91], [-3.33, 2.97, 25.48], [-1.71, 9.5, 24.82], [-1.71, 6.87, 24.84], [-0.1, 4.91, 24.22], [-3.08, 4.92, 23.79], [0.02, 7.78, 23.09], [-1.48, 2.97, 23.11], [-2.32, 8.59, 22.33], [-1.29, 5.89, 22.1], [-3.68, 6.6, 21.51], [-3.81, 3.98, 21.39], [-2.09, 2.11, 20.78]], "largest_force_eV_per_A": 0.013}, "notes_on_the_results": {"warnings": ["The joined cell has rearranged, moving an atom of Au in CuAu₃ by 3.4 Å, and another search could end elsewhere."]}, "run_times": ["structure search with the learned potential PET-MAD and D3 (124 atoms): 727 s on 16 vCPUs (AMD EPYC).", "r²SCAN+rVV10 relaxation of a slab in our DFT code, 8 runs (60 to 124 atoms): 44 to 305 s each on 16 vCPUs (AMD EPYC, Intel Xeon).", "r²SCAN+rVV10 single point of a slab in our DFT code, 8 runs (60 to 124 atoms): 81 to 460 s each on 16 vCPUs (AMD EPYC, Intel Xeon)."]}